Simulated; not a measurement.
{"formula": "Li3AuHg2In3", "space_group": "P-62m", "property": "plasma frequency and Fermi velocity", "method": {"name": "r²SCAN", "program": "The DFT code and BoltzTraP2 26.3.1", "known_error": "In our tests on 28 metals, its plasma frequencies missed the measured ones by 13% in the median and were mostly too high, most of all in the magnets Fe and FeSn, at 1.7 and 2.6 times the measured."}, "notes": ["BoltzTraP2 interpolated the bands from 285 irreducible k-points. The sums over the Fermi surface are at 300 K, without spin–orbit coupling. The plasma frequency is Drude's, unscreened. All electrons are taken to have one mean free path λ, which isn't calculated. Correlations that make electrons heavier are left out."], "values": {"plasma_frequency_eV": 5.4, "rms_fermi_velocity_1e5_m_per_s": 8.12, "resistivity_times_mean_free_path_1e-16_ohm_m2": 14.8, "lowest_plasma_frequency_eV": 5.28, "highest_plasma_frequency_eV": 5.47, "resistivity_times_mean_free_path_along_best_axis_1e-16_ohm_m2": 14.8, "resistivity_times_mean_free_path_along_worst_axis_1e-16_ohm_m2": 14.8}, "structure": {"cell": {"a": 8.021, "c": 3.275}, "sites": [["Li", "3f", 0.3691, 0, 0], ["Au", "1a", 0, 0, 0], ["Hg", "2d", "1/3", "2/3", 0.5], ["In", "3g", 0.7107, 0, 0.5]], "relaxed_in": "r²SCAN", "starting_structure": "a calculated one from the Alexandria database"}, "ground_state": {"method": "r²SCAN", "program": "dft", "energy_above_hull_meV_per_atom": 0, "magnetic_order": "none"}, "notes_on_the_results": {"notes": ["The plasma frequency is 5.47 eV in the ab plane and 5.28 along c, with a root mean square of 5.40. On their own k-mesh, these sums have 0.34 states per eV and atom at the Fermi level."]}, "run_times": {"this_property": ["r²SCAN single point with band energies, 2 runs (9 atoms, 300 k-points): 33 s (bands at 56 k-points) and 46 s (bands at 110 k-points) on 4 vCPUs (Intel Xeon).", "r²SCAN single point with band energies, 3 runs (9 atoms, 300 k-points): from 15 s (bands at 285 k-points) to 21 s (bands at 320 k-points) on 16 vCPUs (Intel Xeon), summing to 56 s.", "BoltzTraP2, band interpolation and Boltzmann transport, 3 runs (9 atoms, 6 bands): from 12 s (285 irreducible k-points) to 17 s (56 irreducible k-points) on 4 vCPUs (AMD EPYC), summing to 45 s.", "Together these used 23 vCPU-minutes."]}}